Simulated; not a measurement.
{"formula": "LaAlSi2", "space_group": "Pnma", "property": "Bader charges", "method": {"name": "r²SCAN, with Bader's analysis of the density", "program": "our DFT code", "known_error": "In our tests on over 100 crystals, our DFT code's and VASP's mean charges of an element differed by 0.01 e in the median, and by about 0.3 e at most, in perchlorates, where our DFT code's match a calculation with all the electrons."}, "notes": ["Sites are numbered by element in the order of the structure's list, and are given only where an element's atoms differ by 0.05 e or more.", "A Bader charge is not an oxidation state: in a salt it's usually smaller, and in an alloy it also counts how the atoms share the space.", "Our own script averages the atoms' charges, and gives any maximum of the density on a bond between two like atoms of a non-metal or metalloid to those atoms.", "Electrons between the atoms, as in an electride, count as an atom's unless the density has a maximum there."], "values": {"mean_charges_e": {"La": 1.39, "Al": 1.47, "Si": -1.43}, "charges_of_unlike_sites_e": {"Al1": 1.55, "Al2": 1.4, "Si1": -0.75, "Si2": -1.44, "Si3": -1.36, "Si4": -2.17}, "mean_basin_volumes_Å3": {"La": 22.4, "Al": 9.9, "Si": 24.6}}, "structure": {"cell": {"a": 13.887, "b": 4.209, "c": 11.16}, "sites": [["La", "4c", 0.0563, 0.25, 0.2433], ["La", "4c", 0.3019, 0.25, 0.4637], ["Al", "4c", 0.0598, 0.25, 0.5551], ["Al", "4c", 0.3117, 0.25, 0.167], ["Si", "4c", 0.0234, 0.25, 0.96], ["Si", "4c", 0.1075, 0.25, 0.7746], ["Si", "4c", 0.2782, 0.25, 0.7455], ["Si", "4c", 0.3745, 0.25, 0.951]], "relaxed_in": "r²SCAN", "starting_structure": "a calculated one from the Alexandria database"}, "ground_state": {"method": "r²SCAN", "program": "our DFT code", "energy_above_hull_meV_per_atom": 80, "magnetic_order": "none"}, "notes_on_the_results": {"notes": ["The remaining notes are on the crystal's structure and ground state.", "The crystal lies 80 meV per atom above another structure of this formula, a measured one (COD 7222181) in space group P-3m1."]}, "run_times": {"this_property": ["Our DFT code, r²SCAN single point with Bader charges (32 atoms, 144 k-points): 66 s on 16 vCPUs (Intel Xeon)."]}}